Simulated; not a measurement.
{"formula": "Ca2La3Sn3", "space_group": "P6_3/mcm", "property": "electric field gradients and quadrupole couplings", "method": {"name": "r²SCAN", "program": "dft", "known_error": "In our tests on 74 crystals, none a known magnet or with a U, 83 quadrupole couplings lay typically 10% from the measured ones, but small ones can be far off, and in four salts with nearly degenerate d orbitals Fe's Mössbauer splittings were mostly 1.6 to 3 times too large."}, "notes": ["The gradients are for atoms at rest. Vzz is the tensor's principal value of largest size. A coupling is the size of eQVzz/h, for the isotope's tabulated quadrupole moment Q (Stone, IAEA, INDC(NDS)-0833, 2021).", "Spin–orbit coupling is left out, which can move the gradients at and beside Sn. In our tests it moved some heavy elements' by next to nothing, and Bi's in Bi₂Se₃ by over half.", "The gradients are those of the magnetic state, whose order, uneven filling of the orbitals or slight distortion can give a site a gradient or an asymmetry that the structure's symmetry forbids. Where it makes a site's atoms differ, the largest is given. An NQR line leaves out the hyperfine field of that order, which would split it.", "The remaining notes are on the crystal's structure and ground state.", "r²SCAN can give a metal moments that are too large, or that the real one lacks, and can choose the wrong order."], "caution": "Some of these results are doubtful; see the notes after them.", "structure": {"cell": {"a": 9.468, "c": 6.911}, "sites": [["Ca", "4d", "1/3", "2/3", 0], ["La", "6g", 0.2658, 0, 0.25], ["Sn", "6g", 0.6172, 0, 0.25]], "relaxed_in": "r²SCAN", "starting_structure": "a calculated one from the Alexandria database"}, "values": {"sites": {"Ca": {"Vzz_1e21_V_per_m2": 0.19, "asymmetry": 0.0, "isotope": "43Ca", "quadrupole_coupling_size_MHz": 0.186, "highest_NQR_line_MHz": 0.04}, "La": {"Vzz_1e21_V_per_m2": -7.61, "asymmetry": 0.76, "Vzz_axis": "at right angles to c", "isotope": "139La", "quadrupole_coupling_size_MHz": 37.9, "highest_NQR_line_MHz": 7.62}, "Sn": {"Vzz_1e21_V_per_m2": 9.12, "asymmetry": 0.59}}}, "ground_state": {"method": "r²SCAN", "program": "dft", "energy_above_hull_meV_per_atom": 0, "magnetic_order": "ferromagnetic", "kind_of_order_is_decided_in_this_method": false}, "notes_on_the_results": {"notes": ["At Ca and Sn, a coarser mesh of k-points may change the gradient by up to a quarter, or by 0.04 × 10²¹ V/m² where it is small.", "The remaining notes are on the crystal's structure and ground state.", "The magnetic order is undecided, since a rougher run with opposed spins, which are slight within the atomic spheres, ended near or below parallel spins and wasn't followed up."]}, "run_times": {"this_property": ["r²SCAN single point with electric field gradients, 2 runs (16 atoms, spin-polarised): 42 s (189 k-points) and 66 s (441 k-points) on 16 vCPUs (AMD EPYC)."]}}